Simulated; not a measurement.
{"formula": "AcSnH", "space_group": "Cmcm", "property": "Bader charges", "method": {"name": "r²SCAN, with Bader's analysis of the density", "program": "our DFT code", "known_error": "In our tests on over 100 crystals, our DFT code's and VASP's mean charges of an element differed by 0.01 e in the median, and by about 0.3 e at most, in perchlorates, where our DFT code's match a calculation with all the electrons."}, "notes": ["A Bader charge is not an oxidation state: in a salt it's usually smaller, and in an alloy it also counts how the atoms share the space.", "Our own script averages the atoms' charges, and gives any maximum of the density on a bond between two like atoms of a non-metal or metalloid to those atoms.", "Electrons between the atoms, as in an electride, count as an atom's unless the density has a maximum there.", "The values leave out spin–orbit coupling."], "values": {"mean_charges_e": {"Ac": 1.72, "Sn": -1.01, "H": -0.72}, "mean_basin_volumes_Å3": {"Ac": 26.4, "Sn": 34.3, "H": 9.8}}, "structure": {"cell": {"a": 4.722, "b": 13.069, "c": 4.565}, "sites": [["Ac", "4c", 0, 0.1542, 0.25], ["Sn", "4c", 0, 0.4328, 0.25], ["H", "4c", 0, 0.742, 0.25]], "relaxed_in": "r²SCAN", "starting_structure": "a calculated one from the Alexandria database"}, "ground_state": {"method": "r²SCAN", "program": "our DFT code", "energy_above_hull_meV_per_atom": 0, "magnetic_order": "none"}, "run_times": {"this_property": ["Our DFT code, r²SCAN single point with Bader charges (6 atoms, 648 k-points): 28 s on 4 vCPUs (Intel Xeon)."]}}